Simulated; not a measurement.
{"formula": "C10H22Cl4N2Pt", "space_group": "P2_1/c", "property": "band gap", "method": {"name": "HSE06, without phonons or spin–orbit coupling, but for the values that name the coupling", "program": "dft", "known_error": ""}, "notes": ["If this gap lies between the filled and the empty d levels of Pt, excitations within that shell can absorb light far below it.", "The change that spin–orbit coupling makes to the gap is from HSE06 made self-consistent with it.", "Coordinates of k are in the reciprocal axes of the conventional cell."], "structure": {"cell": {"a": 5.979, "b": 10.567, "c": 12.444, "beta": 113.72}, "sites": [["N", "4e", 0.4223, 0.0248, 0.7734], ["H", "4e", 0.0845, 0.0279, 0.6325], ["H", "4e", 0.187, 0.1775, 0.6951], ["H", "4e", 0.2187, 0.0369, 0.3077], ["H", "4e", 0.2194, 0.1608, 0.5042], ["H", "4e", 0.2764, 0.5722, -0.004], ["H", "4e", 0.3336, 0.6593, 0.2104], ["H", "4e", 0.3473, 0.0096, 0.834], ["H", "4e", 0.3589, 0.1803, 0.3722], ["H", "4e", 0.3694, 0.1392, 0.1756], ["H", "4e", 0.4232, 0.5794, 0.6865], ["H", "4e", 0.4875, 0.6746, 0.8837], ["Pt", "2a", 0, 0, 0], ["C", "4e", 0.2439, 0.0899, 0.6673], ["C", "4e", 0.3549, 0.111, 0.579], ["C", "4e", 0.395, 0.0853, 0.3484], ["C", "4e", 0.4376, 0.5125, 0.0422], ["C", "4e", 0.4975, 0.6002, 0.2423], ["Cl", "4e", 0.0151, 0.6463, 0.6405], ["Cl", "4e", 0.2228, 0.6372, 0.4368]], "relaxed_in": "r²SCAN+rVV10", "starting_structure": "a measured one from the Crystallography Open Database"}, "values": {"band_gap_eV": 3.92, "gap_type": "direct", "valence_top_at": "zone-boundary point k = (0.5, 0, 0)", "conduction_bottom_at": "zone-boundary point k = (0.5, 0, 0)", "least_direct_gap_eV": 3.92, "band_gap_with_spin_orbit_eV": 3.73, "least_direct_gap_with_spin_orbit_eV": 3.73}, "ground_state": {"method": "r²SCAN+rVV10", "program": "dft", "energy_above_hull_meV_per_atom": 72, "band_gap_eV": 2.66, "band_gap_with_spin_orbit_eV": 2.45, "magnetic_order": "none"}, "notes_on_the_results": {"notes": ["The conduction bands are as low at a point near k = (0.28, 0, 0), to within 0.01 eV."]}, "run_times": {"this_property": ["HSE06 single point with band energies (78 atoms, 16 k-points, bands at 5 k-points): 51 s on 32 vCPUs (Intel Xeon).", "HSE06 single point with band energies (78 atoms, 6 k-points, bands at 2 k-points): 22 s on 16 vCPUs (AMD EPYC).", "HSE06+SOC single point with band energies (78 atoms, 6 k-points, bands at 2 k-points): 2.1 min on 32 vCPUs (AMD EPYC).", "Together these used 1.7 vCPU-hours."]}}